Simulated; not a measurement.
{"series": "Rh(Cp)* (Cp is cyclopentadienyl, C5H5), on the clean faces of conductors", "what_changes": "the face", "about": "These values are gathered from the members' own records, and the series may have further members that aren't given here. A pair of members is compared in the methods that have both. The methods disagree on it if two put it in opposite orders, each by more than any stated margin, and it's otherwise too close to tell if one is within that margin. Signs are counted likewise. A percentage is null where the mean size is within the margin. Agreement between methods doesn't show that they're right.", "quantities": [{"quantity": "the energy of Rh(solid) + 5 CH4(g) → Rh(Cp)* + 7.5 H2(g), in eV", "methods_and_checks": ["Plane-wave PAW DFT. rev-vdW-DF2 made the structures and vibrations, from starts that learned potentials proposed, and r²SCAN+rVV10, optB88-vdW and RPBE are single points on those structures. optB88-vdW is close kin to rev-vdW-DF2, so their agreement shows little, and RPBE has no dispersion, so it binds large fragments too weakly. A star marks what is adsorbed. Each fragment is alone in its cell on a clean face, where a film that grows is crowded and rough. Energies are electronic, with no zero-point energy unless they say so. Against 9 binding energies of H, O and small molecules on Ru, Rh and Ir, derived from measurements, the mean absolute error was 0.33 eV (29% of the mean size) in rev-vdW-DF2, 0.49 (43%) in r²SCAN+rVV10, 0.33 (29%) in optB88-vdW and 0.29 (25%) in RPBE. In rev-vdW-DF2, all of them were too strong. RPBE's error is mostly that of NH₃ and two alkanes, which it binds too weakly or not at all. In rev-vdW-DF2, 7 differences between them of over 0.2 eV (0.61 on average) were 25% off, and 100% had the right sign. So rev-vdW-DF2 missed our pass mark (0.2 eV and 25%, with differences under 50% off and 85% right in sign). Trends between faces are barely tested. No measured case had a halogen, a precursor or a large ligand, or was on Mo or a compound. In all 26 whole reactions that were checked against tabulated enthalpies (of metal halides, carbonyls and RuO₄), all four methods put the way from the gaseous precursor to the film too far uphill, by a mean 1.6 to 1.9 eV a molecule (47% to 57% of the mean size). Their spread doesn't show this error, and how it's shared among the steps is unknown."], "members": [{"member": "MnP-type RhSi(011)", "rev-vdW-DF2": 4.45, "r²SCAN+rVV10": 4.95, "optB88-vdW": 4.45, "RPBE": 5.38}, {"member": "Rh(100)", "rev-vdW-DF2": 4.41, "r²SCAN+rVV10": 4.91, "optB88-vdW": 4.38, "RPBE": 5.62}, {"member": "Rh(111)", "rev-vdW-DF2": 5.08, "r²SCAN+rVV10": 5.62, "optB88-vdW": 5.03, "RPBE": 6.22}, {"member": "Rh(211)", "note": "It has a ring that lies on the slab, and holds its Rh by only one carbon, so it's well on the way to splitting.", "rev-vdW-DF2": 3.76, "r²SCAN+rVV10": 4.19, "optB88-vdW": 3.82, "RPBE": 5.44}], "agreement": {"margin": 0.05, "all methods but RPBE": {"on_each_member's_sign": {"agree": 4, "disagree": 0}, "on_each_pair's_order": {"agree": 5, "disagree": 0, "too_close_to_tell": 1}}, "all methods": {"on_each_member's_sign": {"agree": 4, "disagree": 0}, "on_each_pair's_order": {"agree": 4, "disagree": 2}}, "r²SCAN+rVV10 against rev-vdW-DF2": {"on_each_member's_sign": {"agree": 4, "disagree": 0}, "on_each_pair's_order": {"agree": 5, "disagree": 0, "too_close_to_tell": 1}, "mean_difference": 0.493, "mean_absolute_difference_as_percent_of_the_mean_size": 11.1, "mean_absolute_difference_in_changes_between_members_as_percent_of_their_mean_size": 8.2}, "optB88-vdW against rev-vdW-DF2": {"on_each_member's_sign": {"agree": 4, "disagree": 0}, "on_each_pair's_order": {"agree": 5, "disagree": 0, "too_close_to_tell": 1}, "mean_difference": -0.005, "mean_absolute_difference_as_percent_of_the_mean_size": 0.8, "mean_absolute_difference_in_changes_between_members_as_percent_of_their_mean_size": 9.0}, "RPBE against rev-vdW-DF2": {"on_each_member's_sign": {"agree": 4, "disagree": 0}, "on_each_pair's_order": {"agree": 4, "disagree": 1, "too_close_to_tell": 1}, "mean_difference": 1.24, "mean_absolute_difference_as_percent_of_the_mean_size": 28.0, "mean_absolute_difference_in_changes_between_members_as_percent_of_their_mean_size": 58.0}}}]}